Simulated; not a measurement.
{"title": "Co-reactant's ligand exchange, on β-Si₃N₄(0001) with 6.0 NH₂ and 6.0 NH per nm²: first MoF₆ binds at N–H and loses F as HF; and in this step NH₃ replaces the grafted group's F with NH₂, releasing HF, helped by one NH₃ from the gas, which leaves bound to the hydrogen halide", "sort": "co-reactant's ligand exchange", "process": "Steps of this sort occur in a co-reactant's half-cycle of atomic layer deposition. These molecules and this surface are one of many combinations that were calculated for comparison, and need not be a working process.", "equation": "N–MoF₅* + NH₃ + NH₃ → N–MoF₄(NH₂)* + NH₃·HF", "notation": "A star marks what is bound to the surface. The atoms before a grafted atom count the surface's hydrogens that its ligands have taken, and it may be bonded to more. Energies from the gas include the helping molecule's own adsorption.", "surface": "β-Si₃N₄(0001) with 6.0 NH₂ and 6.0 NH per nm², carrying the product of N–H* + MoF₆ → N–MoF₅* + HF. Its Mo atom is bonded to one N of the face's own. Beyond those equations, a proton has moved between the face's own groups, making an NH₂ bonded to two Si", "molecules": ["MoF₆, molybdenum hexafluoride", "NH₃, ammonia"], "series": [{"series": "on β-Si₃N₄(0001) with 6.0 NH₂ and 6.0 NH per nm²: first MF₆ binds at N–H and loses F as HF; and in this step NH₃ replaces the grafted group's F with NH₂, releasing HF, helped by one NH₃ from the gas, which leaves bound to the hydrogen halide", "what_changes": "the central atom M", "here": "Mo"}, {"series": "on β-Si₃N₄(0001) with 6.0 NH₂ and 6.0 NH per nm²: first MoF₆ binds at N–H and loses F as HF; and in this step NH₃ replaces the grafted group's F with NH₂, releasing HF, with or without a helper, whose own adsorption counts in energies from the gas", "what_changes": "the helping molecule", "here": "one NH₃ from the gas, which leaves bound to the hydrogen halide"}], "method": {"slab": "The slab was cut from the bulk crystal, with five atomic planes. Its lowest layers are held at the bulk's places, and their cut bonds are capped with H. Its top was annealed with the learned potential PET-MAD-S 1.6, and r²SCAN+rVV10 then chose among several forms. The cell has r²SCAN+rVV10's own lattice constants. The crystal's own narrow channels run straight through the slab, to its held back. For this record DFT relaxed all but the 60 held atoms of the slab's 164 (MoSi₄₅N₆₉H₄₄F₅), in a periodic cell of 13.16 by 13.16 Å at 120° (1.50 nm²) that is 27.5 Å high.", "dft": "Plane-wave PAW DFT in our DFT code, with a cutoff of 570 eV (around which the plane waves fade out), the Γ point alone, Gaussian smearing of 0.01 eV and a dipole correction. Each gas is one molecule in a box, at the same cutoff. Structures were converged on r²SCAN+rVV10's own forces, to 0.03 eV/Å unless a doubt says otherwise, by our optimiser, in which a learned potential only chooses the next point. Each energy is then a single point with a search for lower electronic states, magnetic ones included. The values in HSE06-D3(BJ), rev-vdW-DF2, RPBE and ωB97M-V are such single points on r²SCAN+rVV10's structures, and not those methods' own minima or saddles. RPBE has no dispersion term, so can put a state that dispersion binds, as it does a large adsorbed molecule, far too high.", "search": "Paths were searched with the potential PET-MAD (PET-MAD-S 1.6, learned from r²SCAN without spin), with D3(BJ) added. From 4 choices of reacting atoms it relaxed 224 poses with the bonds half made, tried to climb from 33 of them to saddles, and drove the bonds from 20 other starts, and found 15 paths, repeats included. A second learned potential made 178 further searches for saddles and relaxed 200 poses of the adsorbed gas. The path that is given began as the second potential's proposal. 9 of the lowest paths were then tried in DFT. The record gives one that runs downhill from the gas if there is one, and otherwise the lowest, preferring those without side reactions. Each saddle has a negative curvature in DFT, and was followed down on both sides. A lower path, or another reaction altogether, may exist. Any barrier between the gas and the path's start wasn't searched for in DFT.", "zero_point_terms": "They are harmonic, from the vibrations of 15 atoms at and around the reacting bonds, with all the others held. Each is for r²SCAN+rVV10's own states, and needn't suit a method whose value is between others.", "warnings": "The optimiser's points go through the program's interface for dynamics, which can warn of a trajectory's energy whenever the search jumps to an unrelated structure. A real change of electronic state at a given structure shows against its single point, and is then listed as a doubt."}, "known_errors": ["This sort of step missed our check against measurements. Against 4 measured apparent activation energies, of silanes with silica's OH and of water with Al–CH₃, with zero-point terms added, r²SCAN+rVV10 was off by 0.27 eV on average (31% of their mean size), and too low in 2. On the same structures the error was 0.26 eV (30%) in HSE06-D3(BJ), 0.28 eV (33%) in rev-vdW-DF2, 0.48 eV (56%) in RPBE. Of 5 differences over 0.3 eV between those cases, r²SCAN+rVV10 had the right sign in 3, and was off by 0.45 eV (55%) on average. One reference was measured in supercritical CO₂, and one is our slope through two measured rates. No barrier of a metal precursor, or on a nitride, was checked. As a rough test of energies, one molecule's ligand exchanges in r²SCAN+rVV10 released this share of a whole cycle's measured heat, which includes the film's condensation: 72% for Al₂O₃.", "In 97 random steps of this kind, searched with one potential, a second search with twice the tries found a path more than 0.1 eV lower, or one with no barrier, in 16, where barriers averaged 0.9 eV. Three slower ones hadn't ended, and neither search can find a mechanism that wasn't among its routes.", "On our structures, mostly of non-metals, VASP's single points repeated 133 of r²SCAN+rVV10's barriers to 0.008 eV on average (1% of their mean size), and 159 reaction energies to 0.012 eV (1%). A finer k-mesh moved such values by under 0.01 eV on average (under 1%), and by 0.17 eV at most.", "Energies are electronic ones, extrapolated to no smearing, with no zero-point, thermal or entropy terms and no spin–orbit coupling. They hold for this slab and coverage, and the slab's size wasn't varied for this case."], "reacting_bonds": {"site_and_mechanism": "at the grafted Mo", "bonds_to_form": ["Mo159–N165"], "bonds_to_break": ["N165–H166", "Mo159–F161"], "pairs_that_the_search_drew_together": ["H166–N169", "H166–F161"]}, "outcome": "Three saddles were found on the path. The path's largest rise is from the adsorbed complex to the products apart.", "values": [{"quantity": "barrier"}, {"quantity": "saddle's energy from the gas"}, {"quantity": "reverse barrier, out of an earlier well"}, {"quantity": "largest rise"}, {"quantity": "adsorption energy", "definition": "The energy of the adsorbed complex less that of the reactants apart. It's negative where the gas binds, before it reacts. Only places near the reacting sites were searched.", "eV": {"r²SCAN+rVV10": -0.99, "HSE06-D3(BJ)": -0.93, "rev-vdW-DF2": -0.85, "RPBE": -0.12, "ωB97M-V": -1.01}, "agreement": "The slab's 4 methods with dispersion agree on the sign, and span 0.16 eV, or 16% of r²SCAN+rVV10's value. RPBE, without dispersion, has the same sign as r²SCAN+rVV10.", "zero_point_term_to_add_eV": {"r²SCAN+rVV10": 0.15}}, {"quantity": "reaction energy", "definition": "The energy of the products apart less that of the reactants apart. It's negative where the step releases energy. The surface after was relaxed from this path's end, and may not be in its lowest form.", "eV": {"r²SCAN+rVV10": 0.01, "HSE06-D3(BJ)": -0.11, "rev-vdW-DF2": -0.02, "RPBE": 0.27, "ωB97M-V": -0.01}, "agreement": "The slab's 4 methods with dispersion lie on both sides of zero, and span 0.12 eV.", "zero_point_term_to_add_eV": {"r²SCAN+rVV10": 0.11}}, {"quantity": "reaction energy to the lowest product found", "definition": "The same equation's energy, to the lowest product of a separate search over sites and conformers, which a learned potential proposed and DFT relaxed. No path to that product was calculated. This case's series take this value. Its route or site, before it relaxed: at the grafted Mo, with NH₃ taking the proton. In it Mo159 is bonded to N134, F161, F164, N165, F160 and F162; N165 is bonded to H168, H167 and Mo159. It's the lower of the two in r²SCAN+rVV10, but in RPBE the product of the plain reaction energy lies lower.", "eV": {"r²SCAN+rVV10": -0.09, "HSE06-D3(BJ)": -0.15, "rev-vdW-DF2": -0.06, "RPBE": 0.36, "ωB97M-V": -0.14}, "agreement": "The slab's 4 methods with dispersion agree on the sign, and span 0.09 eV. RPBE, without dispersion, has the opposite sign to r²SCAN+rVV10."}, {"quantity": "reaction energy before anything leaves", "definition": "The energy of the path's end less that of the reactants apart.", "eV": {"r²SCAN+rVV10": -0.43, "HSE06-D3(BJ)": -0.44, "rev-vdW-DF2": -0.34, "RPBE": 0.51, "ωB97M-V": -0.36}, "agreement": "The slab's 4 methods with dispersion agree on the sign, and span 0.10 eV, or 23% of r²SCAN+rVV10's value. RPBE, without dispersion, has the opposite sign to r²SCAN+rVV10.", "zero_point_term_to_add_eV": {"r²SCAN+rVV10": 0.14}}, {"quantity": "desorption energy of what leaves", "definition": "The energy of the products apart less that of the path's end. It includes the surface's relaxation afterwards, and no barrier to it was searched for.", "eV": {"r²SCAN+rVV10": 0.44, "HSE06-D3(BJ)": 0.33, "rev-vdW-DF2": 0.32, "RPBE": -0.24, "ωB97M-V": 0.35}, "agreement": "The slab's 4 methods with dispersion agree on the sign, and span 0.12 eV, or 27% of r²SCAN+rVV10's value. RPBE, without dispersion, has the opposite sign to r²SCAN+rVV10.", "zero_point_term_to_add_eV": {"r²SCAN+rVV10": -0.02}}], "notes": ["Where two minima follow each other on the path, the saddle between them wasn't located. They can differ in conformation or in bonding."], "states": {"about": "All of these are r²SCAN+rVV10's, unless a key names another method. An atom's number is its place in the cell, and a bonded neighbour is any atom within about 1.3 times the sum of the covalent radii, which at a saddle can be a mere contact. Energies count from the surface before the step, with any arriving gas far away. An imaginary wavenumber is from DFT's curvature along a direction that the optimiser's model gave, so its size is a lower limit. Stiff vibrations are the harmonic ones above 1300 cm⁻¹, of the atoms around the reacting bonds alone. A slab's gap and edges are those of the whole thin slab at its k-points, surface states and underside included, so they aren't the material's own. Where a molecule has no bound empty level, its LUMO is a state of its box. The dipole is the whole cell's, and is positive where its positive end is on top.", "in_order": [{"state": "the surface before the step", "is": "a minimum", "lengths_Å": {"Mo159–F161": 1.9}, "bonded_neighbours_Å": {"Mo159": "N134 1.77, F163 1.88, F164 1.90, F161 1.90, F162 1.90, F160 1.91", "F161": "Mo159 1.90"}, "bader_charges_e": {"Mo159": 2.99, "F161": -0.66}, "gap_eV": {"r²SCAN+rVV10": 1.73, "HSE06-D3(BJ)": 2.74}, "band_edges_from_the_vacuum_eV": {"r²SCAN+rVV10": {"highest_filled": -6.31, "lowest_empty": -4.58}, "HSE06-D3(BJ)": {"highest_filled": -6.96, "lowest_empty": -4.23}}, "dipole_e_Å": -0.95}, {"state": "the first arriving gas", "is": "a molecule of NH₃", "lengths_Å": {"N165–H166": 1.01}, "stiff_vibrations_per_cm": [1669, 1671, 3476, 3592, 3593], "bonded_neighbours_Å": {"N165": "H167 1.01, H166 1.01, H168 1.01", "H166": "N165 1.01"}, "bader_charges_e": {"N165": -1.05, "H166": 0.35}, "homo_lumo_gap_eV": {"r²SCAN+rVV10": 6.23, "HSE06-D3(BJ)": 6.76}}, {"state": "the second arriving gas", "is": "a molecule of NH₃", "stiff_vibrations_per_cm": [1669, 1671, 3476, 3592, 3593], "bonded_neighbours_Å": {"N169": "H171 1.01, H170 1.01, H172 1.01"}, "bader_charges_e": {"N169": -1.05}, "homo_lumo_gap_eV": {"r²SCAN+rVV10": 6.23, "HSE06-D3(BJ)": 6.76}}, {"state": "the adsorbed complex", "is": "a minimum off the path, the lowest that was found with the gas whole, which may lie at another site", "energy_eV": -0.99, "lengths_Å": {"N165–H166": 1.02, "H166–N169": 3.13, "N165–H145": 2.11, "H170–F160": 2.08}, "bonded_neighbours_Å": {"H145": "N141 1.02", "F160": "Mo159 1.97", "N165": "H168 1.01, H167 1.01, H166 1.02", "H166": "N165 1.02", "N169": "H172 1.01, H171 1.02, H170 1.02", "H170": "N169 1.02"}, "bader_charges_e": {"H145": 0.45, "F160": -0.71, "N165": -1.09, "H166": 0.42, "N169": -1.1, "H170": 0.42, "sum over the atoms from the gas": 0.05}, "gap_eV": {"r²SCAN+rVV10": 1.37, "HSE06-D3(BJ)": 2.38}, "dipole_e_Å": -0.38}, {"state": "the path's start", "is": "a minimum", "energy_eV": -0.79, "lengths_Å": {"Mo159–N165": 4.8, "N165–H166": 1.02, "Mo159–F161": 1.92, "H166–N169": 2.17, "H166–F161": 4.03}}, {"state": "saddle 1", "is": "a saddle", "energy_eV": -0.32, "lengths_Å": {"Mo159–N165": 2.98, "N165–H166": 1.01, "Mo159–F161": 1.91, "H166–N169": 2.31, "H166–F161": 2.49}, "angles_deg": {"H166–N165–Mo159": 107, "F161–Mo159–N165": 62}, "imaginary_wavenumber_per_cm": 142, "bonded_neighbours_Å": {"Mo159": "N134 1.76, F163 1.89, F161 1.91, F160 1.93, F162 1.93, F164 1.94", "F161": "Mo159 1.91", "N165": "H166 1.01, H168 1.01, H167 1.01", "H166": "N165 1.01", "N169": "H172 1.01, H170 1.01, H171 1.02"}, "bader_charges_e": {"Mo159": 2.95, "F161": -0.66, "N165": -1.09, "H166": 0.39, "N169": -1.1}, "gap_eV": {"r²SCAN+rVV10": 2.06, "HSE06-D3(BJ)": 3.04}, "dipole_e_Å": -0.52}, {"state": "intermediate 1", "is": "a minimum", "energy_eV": -0.73, "lengths_Å": {"Mo159–N165": 2.24, "N165–H166": 1.02, "Mo159–F161": 1.96, "H166–N169": 1.99, "H166–F161": 2.26}}, {"state": "intermediate 2", "is": "a minimum", "energy_eV": -0.88, "lengths_Å": {"Mo159–N165": 2.24, "N165–H166": 1.01, "Mo159–F161": 2.05, "H166–N169": 2.83, "H166–F161": 2.07}, "bonded_neighbours_Å": {"Mo159": "N134 1.77, N165 2.24, F160 1.92, F162 1.93, F163 1.93, F164 1.94, F161 2.05", "F161": "Mo159 2.05", "N165": "H166 1.01, H167 1.01, H168 1.02, Mo159 2.24", "H166": "N165 1.01", "N169": "H172 1.01, H171 1.01, H170 1.02"}, "bader_charges_e": {"Mo159": 2.92, "F161": -0.72, "N165": -1.08, "H166": 0.42, "N169": -1.12}, "gap_eV": {"r²SCAN+rVV10": 2.78, "HSE06-D3(BJ)": 3.69}, "dipole_e_Å": -0.6}, {"state": "saddle 2", "is": "a saddle", "energy_eV": -0.34, "lengths_Å": {"Mo159–N165": 2.15, "N165–H166": 1.07, "Mo159–F161": 3.16, "H166–N169": 3.51, "H166–F161": 1.49}, "angles_deg": {"H166–N165–Mo159": 97, "F161–Mo159–N165": 53}, "imaginary_wavenumber_per_cm": 56, "bonded_neighbours_Å": {"Mo159": "N134 1.75, N165 2.15, F163 1.88, F162 1.89, F164 1.91, F160 1.91", "F161": "none", "N165": "H167 1.01, H168 1.02, H166 1.07, Mo159 2.15", "H166": "N165 1.07", "N169": "H171 1.01, H172 1.01, H170 1.02"}, "bader_charges_e": {"Mo159": 2.87, "F161": -0.81, "N165": -1.18, "H166": 0.55, "N169": -1.13}, "gap_eV": {"r²SCAN+rVV10": 1.5, "HSE06-D3(BJ)": 2.5}, "dipole_e_Å": -0.49}, {"state": "intermediate 3", "is": "a minimum", "energy_eV": -0.49, "lengths_Å": {"Mo159–N165": 2.15, "N165–H166": 1.07, "Mo159–F161": 3.77, "H166–N169": 3.36, "H166–F161": 1.5}}, {"state": "saddle 3", "is": "a saddle", "energy_eV": -0.4, "lengths_Å": {"Mo159–N165": 2.07, "N165–H166": 1.26, "Mo159–F161": 3.53, "H166–N169": 3.62, "H166–F161": 1.16}, "angles_deg": {"H166–N165–Mo159": 104, "F161–Mo159–N165": 42}, "imaginary_wavenumber_per_cm": 204, "bonded_neighbours_Å": {"Mo159": "N134 1.76, N165 2.07, F163 1.88, F162 1.88, F164 1.92, F160 1.93", "F161": "H166 1.16", "N165": "H167 1.01, H168 1.02, H166 1.26, Mo159 2.07", "H166": "F161 1.16, N165 1.26", "N169": "H171 1.01, H172 1.01, H170 1.02"}, "bader_charges_e": {"Mo159": 2.89, "F161": -0.78, "N165": -1.21, "H166": 0.62, "N169": -1.12}, "gap_eV": {"r²SCAN+rVV10": 1.45, "HSE06-D3(BJ)": 2.43}, "dipole_e_Å": -0.6}, {"state": "the path's end", "is": "a minimum", "energy_eV": -0.43, "lengths_Å": {"Mo159–N165": 2.01, "N165–H166": 1.54, "Mo159–F161": 3.51, "H166–N169": 3.75, "H166–F161": 1.0}, "bonded_neighbours_Å": {"Mo159": "N134 1.77, N165 2.01, F162 1.89, F163 1.90, F160 1.92, F164 1.94", "F161": "H166 1.00", "N165": "H167 1.01, H168 1.02, Mo159 2.01", "H166": "F161 1.00", "N169": "H171 1.01, H172 1.01, H170 1.02"}, "bader_charges_e": {"Mo159": 2.88, "F161": -0.77, "N165": -1.2, "H166": 0.68, "N169": -1.12}, "gap_eV": {"r²SCAN+rVV10": 1.89, "HSE06-D3(BJ)": 2.86}, "dipole_e_Å": -0.65}, {"state": "the surface after the step", "is": "a minimum", "lengths_Å": {"Mo159–N165": 1.95}, "stiff_vibrations_per_cm": [1527, 3489, 3613], "bonded_neighbours_Å": {"Mo159": "N134 1.77, N165 1.95, F162 1.91, F160 1.92, F163 1.93, F164 1.97", "N165": "H167 1.01, H168 1.01, Mo159 1.95"}, "bader_charges_e": {"Mo159": 2.87, "N165": -1.14}, "gap_eV": {"r²SCAN+rVV10": 2.59, "HSE06-D3(BJ)": 3.54}, "band_edges_from_the_vacuum_eV": {"r²SCAN+rVV10": {"highest_filled": -6.14, "lowest_empty": -3.55}, "HSE06-D3(BJ)": {"highest_filled": -6.78, "lowest_empty": -3.24}}, "dipole_e_Å": -0.81}, {"state": "the leaving gas", "is": "a molecule of NH₄F", "lengths_Å": {"H166–N169": 1.63, "H166–F161": 0.97}, "stiff_vibrations_per_cm": [1665, 1665, 3083, 3482, 3599, 3600], "bonded_neighbours_Å": {"F161": "H166 0.97", "H166": "F161 0.97", "N169": "H172 1.01, H170 1.01, H171 1.01"}, "bader_charges_e": {"F161": -0.79, "H166": 0.71, "N169": -1.07}, "homo_lumo_gap_eV": {"r²SCAN+rVV10": 7.41, "HSE06-D3(BJ)": 7.91}}]}, "structures": {"about": "Positions in Å of the reacting groups and the atoms that hold them, with the vacuum along +z. The slab is periodic in its plane, so two bonded atoms may be printed a cell apart. The minima and saddles are r²SCAN+rVV10's.", "the path's start": "N134 1.93 8.93 14.38; Mo159 2.24 8.86 16.11; F160 2.66 9.14 17.98; F161 1.78 10.71 16.25; F162 4.09 9.26 15.88; F163 0.50 8.38 16.63; F164 2.68 7.03 16.21; N165 6.34 11.27 16.67; H166 5.57 11.81 17.05; H167 6.03 10.31 16.80; H168 7.12 11.39 17.31; N169 3.64 12.12 18.00; H170 2.77 12.57 17.72; H171 3.39 11.14 18.12; H172 3.85 12.48 18.93", "saddle 1": "N134 1.95 8.93 14.41; Mo159 2.36 8.41 16.04; F160 3.18 8.23 17.77; F161 1.86 10.11 16.74; F162 4.11 7.91 15.40; F163 0.61 8.00 16.61; F164 2.24 6.48 15.85; N165 4.53 10.37 16.59; H166 4.08 11.25 16.81; H167 4.52 9.79 17.43; H168 5.50 10.56 16.36; N169 2.55 12.96 17.00; H170 1.88 13.59 16.57; H171 2.06 12.10 17.21; H172 2.81 13.39 17.88", "saddle 2": "N134 1.99 8.91 14.40; Mo159 2.01 8.46 16.08; F160 1.53 8.66 17.92; F161 -0.32 10.54 15.59; F162 3.86 8.64 16.44; F163 0.29 7.69 16.00; F164 2.57 6.63 16.01; N165 2.06 10.58 16.44; H166 1.04 10.77 16.18; H167 2.25 10.76 17.42; H168 2.70 11.11 15.85; N169 2.65 13.89 16.39; H170 1.74 13.67 15.96; H171 2.57 13.69 17.38; H172 2.81 14.88 16.30", "saddle 3": "N134 1.98 8.91 14.41; Mo159 2.09 8.42 16.09; F160 2.02 8.31 18.02; F161 -0.61 10.65 15.76; F162 3.95 8.71 16.24; F163 0.30 7.84 16.17; F164 2.54 6.56 15.94; N165 1.64 10.37 16.60; H166 0.44 10.51 16.24; H167 1.74 10.51 17.60; H168 2.12 11.12 16.11; N169 2.51 13.45 16.65; H170 1.68 13.47 16.05; H171 2.18 13.39 17.61; H172 2.98 14.35 16.56", "the path's end": "N134 1.98 8.91 14.40; Mo159 2.11 8.40 16.08; F160 2.03 8.29 18.00; F161 -0.58 10.66 16.02; F162 4.00 8.49 16.17; F163 0.29 7.86 16.15; F164 2.45 6.50 15.91; N165 1.86 10.33 16.59; H166 0.36 10.48 16.33; H167 2.04 10.53 17.57; H168 2.18 11.10 16.01; N169 2.53 13.52 16.63; H170 1.68 13.51 16.06; H171 2.24 13.40 17.60; H172 2.95 14.44 16.56"}, "run_times": ["search for the lowest product with the learned potential PET-MAD and D3(BJ), 2 runs (166 to 172 atoms): 461 to 603 s each on 16 vCPUs (Intel Xeon).", "first guesses at the step's saddles with the learned potential PET-MAD and D3(BJ), 2 runs (166 to 172 atoms): 509 to 521 s each on 16 vCPUs (Intel Xeon).", "relaxations with a learned potential, and not DFT, 3 runs (164 to 172 atoms): 40 to 63 s each on one shared H100.", "checks of the proposed structures with the learned potential PET-MAD and D3(BJ), 3 runs (166 to 172 atoms): 41 to 606 s each on 8 vCPUs (AMD EPYC).", "r²SCAN+rVV10 relaxation in our DFT code, with the learned potential PET-MAD choosing the steps, 16 runs (159 to 172 atoms): 34 to 299 s each on 16 vCPUs (AMD EPYC, Intel Xeon).", "r²SCAN+rVV10 single point in our DFT code, with a search for lower electronic states, 24 runs (159 to 172 atoms): 52 to 321 s each on 16 vCPUs (AMD EPYC, Intel Xeon).", "r²SCAN+rVV10 relaxation of a molecule in our DFT code, with the learned potential PET-MAD choosing the steps, 3 runs (4 to 7 atoms): 14 to 65 s each on 8 vCPUs (AMD EPYC).", "r²SCAN+rVV10 single point of a molecule in our DFT code, with a search for lower electronic states, 3 runs (4 to 7 atoms): 12 to 27 s each on 8 vCPUs (AMD EPYC).", "search for the step's paths with the learned potential PET-MAD and D3(BJ) (172 atoms): 24,310 s on 16 vCPUs (AMD EPYC).", "searches for saddles and their ends with a learned potential, and not DFT, 3 runs (172 atoms): 48 to 879 s each on one shared H100.", "turning groups about their bonds, with no energies: 4 s on 4 vCPUs (AMD EPYC).", "r²SCAN+rVV10 search for saddles and their ends in our DFT code, with the learned potential PET-MAD choosing the steps (172 atoms): 4,988 s on 16 vCPUs (AMD EPYC).", "rev-vdW-DF2 single point in our DFT code, with a search for lower electronic states, 3 runs (164 to 172 atoms): 65 to 99 s each on 16 vCPUs (AMD EPYC).", "RPBE single point in our DFT code, with a search for lower electronic states, 3 runs (164 to 172 atoms): 49 to 63 s each on 16 vCPUs (AMD EPYC).", "HSE06-D3(BJ) single point in our DFT code, with a search for lower electronic states, 3 runs (164 to 172 atoms): 13 to 17 s each on one H200.", "ωB97M-V single point in our DFT code, with a search for lower electronic states, 3 runs (164 to 172 atoms): 33 to 43 s each on one H200.", "rev-vdW-DF2 single point of a molecule in our DFT code, with a search for lower electronic states, 2 runs (4 to 6 atoms): 20 to 27 s each on 8 vCPUs (AMD EPYC).", "RPBE single point of a molecule in our DFT code, with a search for lower electronic states, 2 runs (4 to 6 atoms): 12 to 19 s each on 8 vCPUs (AMD EPYC).", "HSE06-D3(BJ) single point of a molecule in our DFT code, with a search for lower electronic states, 2 runs (4 to 6 atoms): 19 to 34 s each on 8 vCPUs (AMD EPYC).", "ωB97M-V single point of a molecule in our DFT code, with a search for lower electronic states, 2 runs (4 to 6 atoms): 55 to 80 s each on 8 vCPUs (AMD EPYC).", "rev-vdW-DF2 single points on 6 structures in our DFT code, with a search for lower electronic states (172 atoms): 453 s on 16 vCPUs (AMD EPYC).", "RPBE single points on 6 structures in our DFT code, with a search for lower electronic states (172 atoms): 290 s on 16 vCPUs (AMD EPYC).", "HSE06-D3(BJ) single points on 6 structures in our DFT code, with a search for lower electronic states (172 atoms): 96 s on one H200.", "ωB97M-V single points on 6 structures in our DFT code, with a search for lower electronic states (172 atoms): 224 s on one H200.", "r²SCAN+rVV10 force constants by finite differences in our DFT code, 8 runs (164 to 172 atoms): 453 to 1,546 s each on 16 vCPUs (AMD EPYC).", "r²SCAN+rVV10 force constants by finite differences in our DFT code, 2 runs (4 to 6 atoms): 80 to 159 s each on 8 vCPUs (AMD EPYC)."]}